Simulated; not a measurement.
{"formula": "Na2LiMnAs2", "space_group": "Ibam", "property": "magnetic ground state among collinear orders", "method": {"name": "r²SCAN", "program": "dft", "known_error": "On metals of V to Ni other than oxides and halides in our tests, it told rightly whether a magnet has a net moment or is an antiferromagnet in 82 of 96, made strong magnets' net moments 14% too large on average, and gave moments to 13 of 22 that have no magnetic order. Its competing phases and elements may have used any of our builds. Put on one zero, their energies agreed within 0.13 meV per atom in nine of ten, but about one magnetic run in fifty ended in another state."}, "notes": ["The moments are spins alone, and a site's is that within a sphere whose radius is about 0.4 of its atom's shortest bond.", "The polarisation is averaged over about 0.1 eV.", "r²SCAN can give a metal moments that are too large, or that the real one lacks, and can choose the wrong order."], "caution": "Some of these results are doubtful; see the notes after them.", "structure": {"cell": {"a": 5.973, "b": 13.826, "c": 6.019}, "sites": [["Na", "8j", 0.2367, 0.1764, 0], ["Li", "4a", 0, 0, 0.25], ["Mn", "4b", 0.5, 0, 0.25], ["As", "8j", 0.2313, 0.3947, 0]], "relaxed_in": "r²SCAN", "starting_structure": "a calculated one from the Alexandria database"}, "values": {"magnetic_order": "ferromagnetic", "kind_of_order_is_decided_in_this_method": true, "net_moment_μB_per_formula_unit": 4.0, "magnetisation_T": 0.38, "site_moments_μB": {"Mn": 3.83, "As": -0.1}, "spin_polarisation_at_fermi_level_percent": 100, "whole_band_gap_of_the_insulating_spin_eV": 1.24, "list_of_orders": [{"order": "parallel spins", "energy_meV_per_magnetic_atom": 0}, {"order": "spins opposed in half of the Mn–Mn pairs at 3.01 Å, all at 5.97 Å and half at 7.53 Å", "energy_meV_per_magnetic_atom": 23}, {"order": "spins opposed in half of the Mn–Mn pairs at 3.01 Å, none at 5.97 Å and none at 7.53 Å", "energy_meV_per_magnetic_atom": 62}, {"order": "spins opposed in none of the Mn–Mn pairs at 3.01 Å, none at 5.97 Å and all at 7.53 Å", "energy_meV_per_magnetic_atom": 67}, {"order": "spins opposed in all of the Mn–Mn pairs at 3.01 Å, none at 5.97 Å and none at 7.53 Å", "energy_meV_per_magnetic_atom": 98}]}, "ground_state": {"method": "r²SCAN", "program": "dft", "energy_above_hull_meV_per_atom": 24}, "notes_on_the_results": {"notes": ["By their coarse meshes of k-points, the list's energies can be several meV off.", "This is the lowest state found from nine collinear starts. The list's distances and energies, per Mn, are from rougher runs with fewer k-points, on the structure relaxed from parallel spins. With the two compared states relaxed and with the full k-points, the best other state lies 9.6 meV per Mn higher. The best other state turns over less often than the simplest orders do, as with two layers up and two down, or unevenly, as with one spin in four. Against parallel spins, the lowest of the simplest lies at +62 meV per Mn with the full k-points. The list leaves out further states, from +67 up.", "By our own fit to the orders' energies, the couplings compete. So a non-collinear order, which this search leaves out, may be lower.", "It is a half-metal, with its gap in the minority spin."]}}